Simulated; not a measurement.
{"defect": "interstitial H", "place": "1.2 Å from the electrode's outer plane at interface 1", "stack": "monoclinic HfO₂(010) between Mo(110) electrodes", "series": ["Interstitial H, in a stack of monoclinic HfO₂(010) between Mo(110) electrodes, by its depth", "Interstitials at interface 1, in a stack of monoclinic HfO₂(010) between Mo(110) electrodes, by the element", "Interstitial H at the interface, for monoclinic HfO₂ between electrodes, by the electrode"], "model": "The clean cell has 243 atoms and an area of 107 Å², with sides of 10.6 and 10.2 Å. It repeats the electrode and the oxide with no vacuum, so it's a shorted capacitor with two interfaces, whose outer planes of metal are 21.0 Å apart. The electrode is 5 atomic planes of bcc Mo(110). It's strained by +2.5% and −1.0% in the plane, to fit the oxide, which has r²SCAN's lattice. The oxide has its exact formula, with no further oxygen for the electrode. From interface 1 to 2, its planes of 8 cations have 8, 16, 16, 16, 16, 16, 16 and 8 O atoms before, between and after them. The learned potential PET-MAD annealed its faces from 2200 K, with springs that kept the electrode whole and the layers from mixing. r²SCAN took the lowest of 3 such stacks, tried 14 local disturbances on it (none of the last round lowered it by over 0.06 eV), and relaxed its atoms and period. It is one model, and a real interface has many structures.", "method": "Plane-wave PAW DFT, with waves that fade out about a cutoff of 510 eV and end at 561, a shifted 2×2×1 k-mesh and 0.2 eV of Gaussian smearing, extrapolated to none. The meta-GGA r²SCAN relaxed all the atoms. The screened hybrid HSE06, the meta-GGA LAK and the GGA PBEsol are single points on its structures. Each functional's last run had a search for lower electronic states, and a free spin unless a note says otherwise. A hybrid gives the oxide the widest gap of these, and is the least suited to the metal. The learned potential PET-MAD tried it in 14 voids of this region, and relaxed 27 more starts around the best. r²SCAN relaxed 5 of the resulting forms. Before r²SCAN's lowest form was chosen, another learned potential relaxed 64 distortions of the best so far, and r²SCAN relaxed 2 of the new forms that it gave. The lattice is the clean stack's. Every formation energy includes r²SCAN's step to a 4×4×1 mesh, which is +0.00 eV. The oxide's band edges are its bulk's in the same functional, lined up by the potential at its inner atoms. The cell is neutral, so any charge on the defect comes from the electrodes, whose Fermi level sets it. Every value is for this cell's 9.4 × 10¹³ defects per cm², with no correction to a lone defect. Inside the oxide that density favours smaller charges, lowers a positive defect's levels and raises a negative one's. No value has vibrations or temperature.", "known_errors": "Against 10 measured barriers for electrons, in stacks with stoichiometric interfaces, HSE06 was 1.34 eV off on average (42% of their size), mostly too low. That failed our check, as it did no better between like cases than predicting no change. Against 8 measured barriers for electrons, in stacks with oxidised interfaces, HSE06 was 0.80 eV off on average (25% of their size), mostly too low. That failed our check, as it did no better between like cases than predicting no change. A defect's shift of the barrier had the measured sign in 9 of 9 cases in HSE06, as a median over sites, though 7 of those medians were under 0.1 eV. No formation energy or size of a shift was checked. Where this model's barriers differ from a real gate's, a defect inside the oxide can take another charge there, and its energy differs by about its charge times that. In r²SCAN, doubling the cell's area (at one k-point) lowered the formation energies of charged defects inside the oxide by 0.07 to 0.21 eV in HfO₂ (four cases, averaging 3.5% of their mean size) and by 0.4 to 0.5 eV in SiO₂ (three, 23%). It moved two in amorphous Al₂O₃ by −0.1 and +0.7 eV, the second of which had rebuilt the small cell's glass, and two at an interface by up to 0.06 eV. A harder search, from other random starts, agreed within 0.02 eV in 22 of 23 sampled cases, and lowered one O vacancy in a glass by 1.4 eV (23%). Both used only PET-MAD. Further starts from another learned potential lowered 5 of 50 cases by over 0.1 eV, by a median of 0.4 eV (19%) and up to 4.8, and the method says whether this case had those. No search annealed, so a lower form can still be missed, above all in a glass.", "conventions": "A formation energy exchanges atoms with H₂ molecules. Edges and peaks count from the Fermi level, and the near atoms' places from the defect, with z rising through the oxide from interface 1 to 2. The barrier runs from the Fermi level to the oxide's conduction edge. The bands' shift fades towards a far electrode because the two are shorted. The barrier's shift follows that of the bands back to the nearer interface, and a positive one raises the electrode's effective work function. A peak is one in the density of Kohn–Sham states on the oxide's atoms near the defect, between −5 and +2.8 eV, and isn't a charge transition level. An orbital of both spins that lay wholly on those atoms would count as two states.", "formation_energy_eV": {"HSE06": -0.73, "LAK": -0.56, "r²SCAN": -0.65, "PBEsol": -0.76}, "electron_barrier_of_the_clean_interface_eV": {"HSE06": 1.49, "LAK": 1.26, "r²SCAN": 1.12, "PBEsol": 0.87}, "shift_of_that_barrier_eV": {"HSE06": 0.0, "LAK": 0.0, "r²SCAN": 0.0, "PBEsol": 0.0}, "agreement_of_the_functionals": {"formation_energy": "the same sign in all, with a spread of 0.20 eV, or 30% of its mean size", "shift_of_the_barrier": "within 0.02 eV of zero in all, with a spread of 0.00 eV"}, "relaxed_structure": {"r²SCAN": {"bonds_angstrom": {"H244": {"Mo69": 1.87, "Mo68": 1.94, "Hf85": 2.08}}, "largest_move_of_a_host_atom_angstrom": {"within 5 Å": 0.1, "beyond": 0.02}, "near_atoms_angstrom": {"H244": [0.0, 0.0, 0.0], "Mo69": [-0.11, 1.4, -1.23], "Mo68": [-0.5, -1.26, -1.39], "Hf85": [-1.54, 0.54, 1.29], "O80": [2.08, -0.72, 0.79], "Mo64": [2.31, -0.51, -1.22], "O93": [-1.29, -1.28, 2.29], "O96": [-0.19, 1.41, 2.61], "O81": [-3.04, -0.68, 0.48], "O76": [0.66, -3.11, 0.37], "Mo73": [-2.96, 0.73, -1.3], "Hf90": [1.14, 2.79, 1.59], "O78": [-2.74, 2.08, 0.35], "Mo65": [2.41, 2.2, -1.22], "Mo52": [1.0, 0.45, -3.46], "O104": [1.35, -1.35, 3.26], "Hf88": [2.26, -2.5, 1.71]}}}, "other_minima_without_the_electronic_search": {"r²SCAN": [{"eV_higher": 0.04, "bonded_to": "two Hf and one Mo"}, {"eV_higher": 0.29, "bonded_to": "one Hf and one Mo"}, {"eV_higher": 0.33, "bonded_to": "two Mo and one Hf"}, {"eV_higher": 1.23, "bonded_to": "one O"}]}, "electrons": {"HSE06": {"oxide_edges_nearest_the_defect_in_the_clean_stack_eV": {"valence": -4.2, "conduction": 1.49}, "those_edges_as_the_layer_of_defects_shifts_them_eV": {"valence": -4.19, "conduction": 1.49}, "peaks_that_it_adds_in_that_gap": "none found", "bader_electrons_gained_by_the_electrode": -0.39, "bader_charges": {"H244": -0.54, "Mo69": -0.09, "Mo68": 0.17, "Hf85": 2.48}, "their_changes_from_the_clean_stack": {"Mo69": 0.21, "Mo68": 0.14, "Hf85": 0.11}, "spin_on_the_near_atoms_muB": 0.0, "shift_of_the_oxide's_bands_eV_by_distance_from_that_interface": {"4 Å": 0.0, "8 Å": 0.0, "11 Å": 0.0, "14 Å": 0.01, "17 Å": 0.01}}, "LAK": {"oxide_edges_nearest_the_defect_in_the_clean_stack_eV": {"valence": -3.54, "conduction": 1.26}, "those_edges_as_the_layer_of_defects_shifts_them_eV": {"valence": -3.54, "conduction": 1.26}, "peaks_that_it_adds_in_that_gap": "none found", "bader_electrons_gained_by_the_electrode": -0.43, "bader_charges": {"H244": -0.6, "Mo69": -0.08, "Mo68": 0.17, "Hf85": 2.5}, "their_changes_from_the_clean_stack": {"Mo69": 0.22, "Mo68": 0.17, "Hf85": 0.13}, "spin_on_the_near_atoms_muB": 0.0, "shift_of_the_oxide's_bands_eV_by_distance_from_that_interface": {"4 Å": 0.0, "8 Å": 0.0, "11 Å": 0.0, "14 Å": 0.0, "17 Å": 0.0}}, "r²SCAN": {"oxide_edges_nearest_the_defect_in_the_clean_stack_eV": {"valence": -3.47, "conduction": 1.12}, "those_edges_as_the_layer_of_defects_shifts_them_eV": {"valence": -3.47, "conduction": 1.12}, "peaks_that_it_adds_in_that_gap": "none found", "bader_electrons_gained_by_the_electrode": -0.39, "bader_charges": {"H244": -0.55, "Mo69": -0.08, "Mo68": 0.17, "Hf85": 2.43}, "their_changes_from_the_clean_stack": {"Mo69": 0.21, "Mo68": 0.15, "Hf85": 0.11}, "spin_on_the_near_atoms_muB": 0.0, "shift_of_the_oxide's_bands_eV_by_distance_from_that_interface": {"4 Å": 0.0, "8 Å": 0.0, "11 Å": 0.0, "14 Å": 0.0, "17 Å": 0.0}}, "PBEsol": {"oxide_edges_nearest_the_defect_in_the_clean_stack_eV": {"valence": -3.1, "conduction": 0.87}, "those_edges_as_the_layer_of_defects_shifts_them_eV": {"valence": -3.1, "conduction": 0.87}, "peaks_that_it_adds_in_that_gap": "none found", "bader_electrons_gained_by_the_electrode": -0.35, "bader_charges": {"H244": -0.49, "Mo69": -0.07, "Mo68": 0.17, "Hf85": 2.3}, "their_changes_from_the_clean_stack": {"Mo69": 0.18, "Mo68": 0.13, "Hf85": 0.09}, "spin_on_the_near_atoms_muB": 0.0, "shift_of_the_oxide's_bands_eV_by_distance_from_that_interface": {"4 Å": 0.0, "8 Å": 0.0, "11 Å": 0.0, "14 Å": 0.0, "17 Å": 0.0}}}, "run_times": ["survey of an interstitial's places with the learned potential PET-MAD (244 atoms): 158 s on 16 vCPUs (AMD EPYC).", "search of the defect's forms with the learned potential PET-MAD (244 atoms): 279 s on 16 vCPUs (AMD EPYC).", "relaxation with r²SCAN, 8 runs (243 to 244 atoms): 127 to 582 s each on 16 vCPUs (AMD EPYC).", "single point with r²SCAN, 4 runs (243 to 244 atoms): 264 to 1,280 s each on 32 vCPUs (AMD EPYC).", "relaxations with a learned potential, and not DFT (244 atoms): 10 s on one shared H100.", "single point with HSE06, 2 runs (243 to 244 atoms): 222 to 280 s each on one H200.", "single point with LAK, 2 runs (243 to 244 atoms): 887 to 1,790 s each on 32 vCPUs (AMD EPYC).", "single point with PBEsol, 2 runs (243 to 244 atoms): 430 to 806 s each on 32 vCPUs (AMD EPYC)."]}